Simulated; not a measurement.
{"formula": "Zr5Ru", "space_group": "C2/m", "property": "relaxed structure and formation energy", "method": {"name": "r²SCAN", "program": "dft", "known_error": "On alloys and other crystals with few anions or none in our tests, it missed measured formation enthalpies by 0.05 eV per atom and volumes by 1.5% on average. Its competing phases and elements may have used any of our builds. Put on one zero, their energies agreed within 0.13 meV per atom in nine of ten, but about one magnetic run in fifty ended in another state."}, "notes": ["A learned potential took the relaxation's first steps, and DFT finished it. No distortion of lower symmetry was looked for, except any that an order of spins or orbitals brings, so the crystal may be unstable against one.", "The hull is built from a list of measured and predicted phases of these elements, in the same method. Most of those were relaxed by a learned potential and then loosely by DFT, which in a few left the potential's cell as it was.", "In our tests the cohesive energies of 22 transition metals missed by 0.4 eV per atom on average, and a compound carries its elements' errors in proportion.", "The states at the Fermi level are averaged over about 0.1 eV.", "A label such as Zr1 counts that element's sites, in the structure's order.", "The formation energy is relative to ω-Zr (lower in r²SCAN than its usual form) and hcp Ru."], "caution": "Some of these results are doubtful; see the notes after them.", "values": {"formation_energy_eV_per_atom": -0.194, "energy_above_hull_meV_per_atom": 46, "cohesive_energy_eV_per_atom": 5.99, "band_gap_eV": 0.0, "states_at_fermi_level_per_eV_per_atom": 1.16, "unenhanced_sommerfeld_coefficient_mJ_per_K2_per_mol_of_atoms": 2.73, "density_g_per_cm3": 7.27, "volume_Å3_per_atom": 21.22, "magnetic_order": "none", "dimensions_of_bonding": 3, "is_polar": false, "nearest_neighbours_Å": {"Zr–Ru": 2.73, "Zr–Zr": 3.06}, "neighbours": {"Zr1": "12 Zr at 3.08 to 3.43 Å", "Zr2": "2 Ru at 2.95 Å and 11 Zr at 3.15 to 3.43 Å", "Zr3": "2 Ru at 2.73 Å (75° apart) and 10 Zr at 3.06 to 3.32 Å", "Ru": "8 Zr (4 at 2.73 and 4 at 2.95 Å)"}, "shortest_distances_of_other_pairs_Å": {"Ru–Ru": 3.32}, "lowest_mixture_of_other_formulas": [{"formula": "Zr", "share_of_atoms": 0.667}, {"formula": "ZrRu", "space_group": "Pm-3m", "share_of_atoms": 0.333, "formation_energy_eV_per_atom": -0.72, "structure_is_from": "the Materials Project"}], "energy_above_that_mixture_meV_per_atom": 46}, "structure": {"cell": {"a": 11.007, "b": 3.319, "c": 7.403, "beta": 109.71}, "sites": [["Zr", "2a", 0, 0, 0], ["Zr", "4i", 0.3304, 0, 0.1873], ["Zr", "4i", 0.3567, 0, 0.6416], ["Ru", "2c", 0, 0, 0.5]], "relaxed_in": "r²SCAN", "before_relaxation": {"source": "a calculated one from the Alexandria database", "space_group": "C2/m", "cell": {"a": 11.025, "b": 3.325, "c": 7.375, "beta": 109.44}, "sites": [["Zr", "2a", 0, 0, 0], ["Zr", "4i", 0.3313, 0, 0.1875], ["Zr", "4i", 0.3541, 0, 0.6445], ["Ru", "2c", 0, 0, 0.5]]}}, "notes_on_the_results": {"notes": ["Another structure of this formula, one from Alexandria in space group P4/mmm, lies 1 meV per atom below the crystal, which counts as a tie, and has nearly the same volume.", "No lower state came from starting with parallel or opposed spins."]}, "run_times": {"relaxation_and_ground_state": ["The learned potential PET-MAD, first guess at the structure, which DFT may not use (6 atoms): 11 s on 4 vCPUs (AMD EPYC).", "r²SCAN single point, 17 runs (6 atoms): from 9 s (288 k-points, light settings) to 31 s (288 k-points, spin-polarised, light settings) on 4 vCPUs (AMD EPYC), summing to 5.5 min.", "r²SCAN single point, 5 runs (12 atoms, 144 k-points, spin-polarised, light settings): 10 to 16 s each on 16 vCPUs (AMD EPYC), summing to 63 s.", "r²SCAN relaxation (6 atoms, 288 k-points, 6 steps): 10 s on 16 vCPUs (AMD EPYC).", "r²SCAN single point with band energies (6 atoms, 392 k-points, bands at 451 k-points): 11 s on 16 vCPUs (AMD EPYC).", "Together these used 45 vCPU-minutes."]}}